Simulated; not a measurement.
{"title": "Dissociative adsorption, on a free monolayer of h-BN: MoCl₅ dissociates at its bond to Cl", "sort": "dissociative adsorption", "process": "Steps of this sort occur in chemical vapour and atomic layer deposition. These molecules and this surface are one of many combinations that were calculated for comparison, and need not be a working process.", "equation": "MoCl₅ → MoCl₄* + Cl*", "notation": "A star marks what is bound to the surface.", "surface": "a free monolayer of h-BN", "molecules": ["MoCl₅, molybdenum pentachloride"], "series": [{"series": "on several surfaces: MoCl₅ dissociates at its bond to Cl", "what_changes": "the surface", "here": "a free monolayer of h-BN"}, {"series": "on a free monolayer of h-BN: a precursor of Mo dissociates at its bond to Cl", "what_changes": "the rest of the precursor", "here": "MoCl₅"}], "method": {"slab": "The sheet has the bulk crystal's lattice, and one atom is held so that it can't drift. The cell has r²SCAN+rVV10's own lattice constants. For this record DFT relaxed all but the 1 held atoms of the slab's 50 (B₂₅N₂₅), in a periodic cell of 12.50 by 12.50 Å at 120° (1.35 nm²) that is 20 Å high. Any DFT that went into making the slab beforehand, as for its lattice constants, was done in our DFT code, another plane-wave PAW code.", "dft": "Plane-wave PAW DFT in VASP 6.6.1, with a cutoff of 500 eV, the Γ point alone, Gaussian smearing of 0.01 eV and a dipole correction. Each gas is one molecule in a box, at the same cutoff. The PAW datasets are VASP's B_GW, Cl_h, Mo_sv_GW and N_GW_new, whose projectors are applied in real space on slabs. Structures were converged on r²SCAN+rVV10's own forces, to 0.03 eV/Å unless a doubt says otherwise, by our optimiser, in which a learned potential only chooses the next point. Each energy is then a single point from a fresh start, with its total moment held at a whole number. Where a closed shell on a slab had orbitals that polarise easily, or a narrow gap, a start with opposed moments was tried too, and a triplet if that won, if the gap was narrow or, in r²SCAN+rVV10, if one atom had filled and empty levels close together. A molecule with a small gap was tried at other total moments. Other methods began from r²SCAN+rVV10's moments, and on a slab kept an open shell's total. The lowest state is given, and that search can miss a lower one. The values in HSE06-D3(BJ), rev-vdW-DF2 and RPBE are such single points on r²SCAN+rVV10's structures, and not those methods' own minima or saddles. RPBE has no dispersion term, so can put a state that dispersion binds, as it does a large adsorbed molecule, far too high. Short launches in RPBE start each run, seed its spins, and print the charges of r²SCAN+rVV10's orbitals, which they then hold still. Their energies and forces, of which VASP can warn, aren't used.", "search": "Paths were searched with the potential PET-MAD (PET-MAD-S 1.6, learned from r²SCAN without spin), with D3(BJ) added. From 6 choices of reacting atoms it relaxed 160 poses with the bonds half made, tried to climb from 3 of them to saddles, and drove the bonds from 52 other starts, and found 53 paths, repeats included. The choices were of these sorts: with the molecule's Mo brought to an N atom bonded to three B, and its Cl to a B atom bonded to three N, across the bond between those; with the molecule's Mo brought to an N atom bonded to three B, and its Cl to a B atom bonded to three N. A second learned potential made 67 further searches for saddles and relaxed 200 poses of the adsorbed gas. 2 of the lowest paths were then tried in DFT. The record gives one that runs downhill from the gas if there is one, and otherwise the lowest, preferring those without side reactions. A lower path, or another reaction altogether, may exist. Any barrier between the gas and the path's start wasn't searched for in DFT.", "zero_point_terms": "They are harmonic, from the vibrations of 11 atoms at and around the reacting bonds, with all the others held. Each is for r²SCAN+rVV10's own states, and needn't suit a method whose value is between others. DFT's are from central differences of 0.03 Å, which soften the turning of an X–H, so that a free H₂'s or HF's reads up to about 200i cm⁻¹. "}, "known_errors": ["This sort of step missed our check against measurements. Against 2 measured activation energies of water's and methanol's sticking on Si(001), with zero-point terms added, r²SCAN+rVV10 was off by 0.45 eV on average (123% of their mean size), and too low in each. On the same structures the error was 0.27 eV (74%) in HSE06-D3(BJ), 0.33 eV (92%) in rev-vdW-DF2, 0.15 eV (40%) in RPBE. An apparent activation energy of sticking is only a rough measure of the saddle's energy from the gas. No precursor was checked. These checks, and any counts of repeated searches, are from calculations in our DFT code, another code. On our DFT code's structures for 81 cases, VASP's barriers and energies differed from that code's by a mean 0.016 eV in r²SCAN+rVV10 (1.4% of their mean size), by 0.009 eV or less in HSE06-D3(BJ) and RPBE (under 1%), and by 0.031 eV in rev-vdW-DF2 (3%). In the 38 quickest of 64 cases that were repeated whole, r²SCAN+rVV10's values differed by a median 0.013 eV (1%). But three of those searches ended with another path or site, and had values up to fourfold, or 1.5 eV, apart.", "In 97 random steps of this kind, searched with one potential, a second search with twice the tries found a path more than 0.1 eV lower, or one with no barrier, in 16, where barriers averaged 0.9 eV. Three slower ones hadn't ended, and neither search can find a mechanism that wasn't among its routes.", "In our DFT code, a finer k-mesh moved barriers and reaction energies by under 0.01 eV on average (under 1%), and by 0.17 eV at most.", "Energies are electronic ones, extrapolated to no smearing, with no zero-point, thermal or entropy terms and no spin–orbit coupling. They hold for this slab and coverage, and the slab's size wasn't varied for this case."], "doubts": ["Some of these results are doubtful; see the notes after them."], "reacting_bonds": {"site_and_mechanism": "with the molecule's Mo brought to an N atom bonded to three B, and its Cl to a B atom bonded to three N, across the bond between those", "bonds_to_form": ["Mo51–N27", "Cl53–B7"], "bonds_to_break": ["Mo51–Cl53"], "bonds_free_to_break_or_stay": ["N27–B7"]}, "outcome": "No stable product was found. The atoms were dragged into the product's bonding, and fell out of it when they were let go.", "values": [{"quantity": "barrier", "definition": "No saddle was found, in r²SCAN+rVV10. The other methods didn't test that.", "eV": null}, {"quantity": "adsorption energy", "definition": "The energy of the adsorbed complex less that of the reactants apart. It's negative where the gas binds, before it reacts. Only places near the reacting sites were searched.", "eV": {"r²SCAN+rVV10": -0.51, "HSE06-D3(BJ)": -0.68, "rev-vdW-DF2": -0.51, "RPBE": 0.41}, "agreement": "The slab's 3 methods with dispersion agree on the sign, and span 0.17 eV, or 33% of r²SCAN+rVV10's value. RPBE, without dispersion, has the opposite sign to r²SCAN+rVV10.", "zero_point_term_to_add_eV": {"r²SCAN+rVV10": 0.02}}], "notes": ["HSE06-D3(BJ)'s exact exchange is on VASP's coarser grid (PRECFOCK = Fast). "], "states": {"about": "All of these are r²SCAN+rVV10's, unless a key names another method. An atom's number is its place in the cell, and a bonded neighbour is any atom within about 1.3 times the sum of the covalent radii, which at a saddle can be a mere contact. Energies count from the surface before the step, with any arriving gas far away. Stiff vibrations are the harmonic ones above 1300 cm⁻¹, of the atoms around the reacting bonds alone. An atom's moment is that within its Voronoi cell. A slab's gap and edges are those of the whole thin slab at its k-points, surface states and underside included, so they aren't the material's own. Where a molecule has no bound empty level, its LUMO is a state of its box. The dipole is the whole cell's, and is positive where its positive end is on top. Bader's charges are from VASP's smooth valence density, in basins that critic2 found, and in tests lay up to 0.23 e from those of our DFT code (about 6% of Si's, and 10% of H's). ", "in_order": [{"state": "the surface before the step", "is": "a minimum", "lengths_Å": {"N27–B7": 1.44}, "stiff_vibrations_per_cm": [1346, 1361], "bonded_neighbours_Å": {"B7": "N32 1.44, N33 1.44, N27 1.44", "N27": "B1 1.44, B2 1.44, B7 1.44"}, "bader_charges_e": {"B7": 2.26, "N27": -2.26}, "gap_eV": {"r²SCAN+rVV10": 5.6, "HSE06-D3(BJ)": 6.08}, "band_edges_from_the_vacuum_eV": {"r²SCAN+rVV10": {"highest_filled": -6.42, "lowest_empty": -0.82}, "HSE06-D3(BJ)": {"highest_filled": -7.0, "lowest_empty": -0.92}}, "dipole_e_Å": 0.0}, {"state": "the arriving gas", "is": "a molecule of MoCl₅", "lengths_Å": {"Mo51–Cl53": 2.31}, "bonded_neighbours_Å": {"Mo51": "Cl56 2.22, Cl55 2.23, Cl52 2.24, Cl53 2.31, Cl54 2.31", "Cl53": "Mo51 2.31"}, "bader_charges_e": {"Mo51": 2.06, "Cl53": -0.46}, "moments_muB": {"molecule": 1.0, "Mo51": 0.84}, "homo_lumo_gap_eV": {"r²SCAN+rVV10": 0.49, "HSE06-D3(BJ)": 1.56}}, {"state": "the adsorbed complex", "is": "a minimum off the path, the lowest that was found with the gas whole, which may lie at another site", "energy_eV": -0.51, "lengths_Å": {"Mo51–Cl53": 2.28, "Cl53–B21": 3.4, "Cl54–B7": 3.41}, "stiff_vibrations_per_cm": [1338, 1359], "bonded_neighbours_Å": {"B7": "N32 1.44, N33 1.44, N27 1.45", "B21": "N41 1.44, N47 1.44, N46 1.44", "Mo51": "Cl55 2.19, Cl52 2.28, Cl56 2.28, Cl53 2.28, Cl54 2.28", "Cl53": "Mo51 2.28", "Cl54": "Mo51 2.28"}, "bader_charges_e": {"B7": 2.25, "B21": 2.26, "Mo51": 2.04, "Cl53": -0.43, "Cl54": -0.43, "sum over the atoms from the gas": -0.04}, "moments_muB": {"cell": 1.0, "Mo51": 0.87}, "gap_eV": {"r²SCAN+rVV10": 0.78, "HSE06-D3(BJ)": 1.64}, "dipole_e_Å": 0.23}, {"state": "the path's start", "is": "a minimum", "energy_eV": -0.45, "lengths_Å": {"Mo51–N27": 4.25, "Cl53–B7": 3.61, "Mo51–Cl53": 2.31, "N27–B7": 1.44}}, {"state": "the path's end", "is": "no minimum, but the point to which the atoms were dragged", "energy_eV": 1.54, "lengths_Å": {"Mo51–N27": 2.39, "Cl53–B7": 2.15, "Mo51–Cl53": 3.06, "N27–B7": 1.6}}]}, "structures": {"about": "Positions in Å of the reacting groups and the atoms that hold them, with the vacuum along +z. The slab is periodic in its plane, so two bonded atoms may be printed a cell apart. The minima and saddles are r²SCAN+rVV10's.", "the path's start": "B1 0.00 1.44 6.03; B2 -1.25 3.61 6.05; B7 1.25 3.61 6.05; N27 0.00 2.89 6.04; N32 2.50 2.89 6.04; N33 1.25 5.05 6.05; Mo51 -0.11 2.59 10.28; Cl52 0.61 2.49 12.37; Cl53 2.02 2.52 9.40; Cl54 -2.33 2.67 10.90; Cl55 -0.41 4.56 9.25; Cl56 -0.54 0.65 9.25"}, "notes_on_the_results": {"doubts": ["Another proposed path, which might be lower, came to nothing in DFT. A self-consistent calculation didn't converge."]}, "run_times": ["search for the step's paths with the learned potential PET-MAD and D3(BJ) (56 atoms): 1,217 s on 16 vCPUs (AMD EPYC).", "first guesses at the step's saddles with the learned potential PET-MAD and D3(BJ) (56 atoms): 146 s on 16 vCPUs (AMD EPYC).", "searches for saddles and their ends with a learned potential, and not DFT, 2 runs (56 atoms): 7 to 16 s each on one shared H100.", "relaxations with a learned potential, and not DFT, 2 runs (56 atoms): 7 to 81 s each on one shared H100.", "checks of the proposed structures with the learned potential PET-MAD and D3(BJ) (56 atoms): 14 s on 8 vCPUs (AMD EPYC).", "r²SCAN+rVV10 relaxation in VASP, with the learned potential PET-MAD choosing the steps, 4 runs (50 to 56 atoms): 198 to 1,004 s each on 32 vCPUs (AMD EPYC, Intel Xeon).", "r²SCAN+rVV10 single point in VASP, after a rough start in RPBE, 6 runs (50 to 56 atoms): 143 to 831 s each on 32 vCPUs (AMD EPYC, Intel Xeon).", "r²SCAN+rVV10 relaxation of a molecule in VASP, with the learned potential PET-MAD choosing the steps (6 atoms): 2,352 s on 8 vCPUs (AMD EPYC).", "r²SCAN+rVV10 single point of a molecule in VASP, after a rough start in RPBE (6 atoms): 1,241 s on 8 vCPUs (AMD EPYC).", "r²SCAN+rVV10 search for saddles and their ends in VASP, with the learned potential PET-MAD choosing the steps (56 atoms): 31,598 s on 32 vCPUs (AMD EPYC).", "search for the lowest product with the learned potential PET-MAD and D3(BJ) (56 atoms): 198 s on 16 vCPUs (AMD EPYC).", "rev-vdW-DF2 single point of a molecule in VASP, after a rough start in RPBE (6 atoms): 3,256 s on 8 vCPUs (Intel Xeon).", "RPBE single point of a molecule in VASP, after a rough start in RPBE (6 atoms): 953 s on 8 vCPUs (Intel Xeon).", "HSE06-D3(BJ) single point of a molecule in VASP, after a rough start in RPBE (6 atoms): 1,638 s on 8 vCPUs (Intel Xeon).", "rev-vdW-DF2 single point in VASP, after a rough start in RPBE, 2 runs (50 to 56 atoms): 187 to 212 s each on 16 vCPUs (AMD EPYC, Intel Xeon).", "RPBE single point in VASP, after a rough start in RPBE, 2 runs (50 to 56 atoms): 99 to 386 s each on 16 vCPUs (AMD EPYC).", "HSE06-D3(BJ) single point in VASP, after a rough start in RPBE, 2 runs (50 to 56 atoms): 156 to 321 s each on 32 vCPUs (AMD EPYC).", "r²SCAN+rVV10 force constants by finite differences in VASP, 2 runs (50 to 56 atoms): 1,437 to 3,901 s each on 32 vCPUs (AMD EPYC, Intel Xeon).", "r²SCAN+rVV10 force constants by finite differences in VASP (6 atoms): 15,919 s on 8 vCPUs (AMD EPYC)."]}